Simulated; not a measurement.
{"formula": "C11H10F2O2", "space_group": "P-1", "property": "relaxed structure and formation energy", "method": {"name": "r²SCAN+rVV10", "program": "dft", "known_error": "On molecular and organic crystals with hydrogen in our tests, none with a Hubbard U, it put 14 formation energies 0.1 eV per atom below their measured enthalpies, and made volumes 5% too small, on average. Its competing phases and elements may have used any of our builds. Put on one zero, their energies agreed within 0.13 meV per atom in nine of ten, but about one magnetic run in fifty ended in another state."}, "notes": ["DFT took every step of the relaxation. No distortion of lower symmetry was looked for, except any that an order of spins or orbitals brings, so the crystal may be unstable against one.", "The hull is built from a list of measured and predicted phases of these elements, in the same method. Most of those were relaxed by a learned potential and then loosely by DFT, which in a few left the potential's cell as it was.", "The formation energy leaves out zero-point energy, which matters with so much hydrogen.", "The cohesive energy is relative to free atoms, and not to free molecules.", "An organic compound can lie far above the hull and still keep, since its bonds change only over high barriers.", "The groups are judged by their atoms' distances, and leave out bonds to metals.", "A label such as C1 counts that element's sites, in the structure's order.", "The formation energy is relative to graphite, H₂ molecules, O₂ molecules and F₂ molecules.", "Our list of phases has no other structure of this formula, so none was compared.", "In a crystal of molecules, the gap in r²SCAN+rVV10 was typically 35 to 45% narrower than by G₀W₀ in our tests."], "values": {"formation_energy_eV_per_atom": -0.377, "energy_above_hull_meV_per_atom": 220, "cohesive_energy_eV_per_atom": 5.0, "band_gap_eV": 2.6, "gap_is_direct": false, "least_direct_gap_eV": 2.68, "density_g_per_cm3": 1.52, "volume_Å3_per_atom": 9.26, "magnetic_order": "none", "covalent_groups_of_non_metals_per_formula_unit": {"C11H10F2O2": 1}, "dimensions_of_bonding": 0, "is_polar": false, "nearest_neighbours_Å": {"H–O": 1.02, "C–H": 1.08, "C–O": 1.24, "C–F": 1.34, "C–C": 1.35}, "neighbours": {"C1, C3, C7 and C11": "1 H at 1.08 to 1.09 Å and 2 C at 1.35 to 1.45 Å (C–C–C 121 to 125°)", "C2": "2 H at 1.09 Å (107° apart) and 2 C at 1.50 and 1.53 Å (C–C–C 111°)", "C4": "3 H at 1.09 Å and 1 C at 1.53 Å", "C5": "2 O at 1.24 and 1.32 Å (123° apart) and 1 C at 1.45 Å", "C6 and C9": "3 C at 1.39 to 1.50 Å", "C8 and C10": "1 F at 1.34 Å and 2 C at 1.39 to 1.40 Å", "H1, H2, H3, H4, H5, H6, H7, H8 and H9": "1 C at 1.08 to 1.09 Å", "H10": "1 O at 1.02 Å, facing 1 O at 1.57 Å (O–H···O 175°)", "O1": "1 H at 1.02 Å and 1 C at 1.32 Å", "O2": "1 C at 1.24 Å", "F1 and F2": "1 C at 1.34 Å"}, "lowest_mixture_of_other_formulas": [{"formula": "(H3O)F", "space_group": "Pnma", "share_of_atoms": 0.4, "formation_energy_eV_per_atom": -1.363, "structure_is_from": "the Materials Project"}, {"formula": "C", "share_of_atoms": 0.4}, {"formula": "CH4", "space_group": "I-43m", "share_of_atoms": 0.2, "formation_energy_eV_per_atom": -0.258, "structure_is_from": "the Materials Project"}], "energy_above_that_mixture_meV_per_atom": 220}, "structure": {"cell": {"a": 4.716, "b": 7.275, "c": 13.895, "alpha": 90.05, "beta": 79.92, "gamma": 80.69}, "sites": [["C", "2i", 0.0505, 0.2364, 0.0847], ["C", "2i", -0.0219, 0.1592, 0.6493], ["C", "2i", 0.1506, 0.2857, 0.1643], ["C", "2i", 0.1411, 0.2642, 0.5676], ["C", "2i", 0.1877, 0.6451, 0.95], ["C", "2i", 0.1883, 0.0414, 0.7023], ["C", "2i", 0.2757, 0.1091, 0.7847], ["C", "2i", 0.3176, 0.8626, 0.6686], ["C", "2i", 0.3778, 0.1744, 0.2066], ["C", "2i", 0.4698, 0.2426, 0.288], ["C", "2i", 0.5152, 0.9956, 0.1707], ["H", "2i", -0.0128, 0.3541, 0.5313], ["H", "2i", 0.0516, 0.4188, 0.2005], ["H", "2i", 0.1551, 0.9271, 0.3816], ["H", "2i", 0.1698, 0.742, 0.2984], ["H", "2i", 0.1358, 0.106, 0.0443], ["H", "2i", 0.1784, 0.2474, 0.814], ["H", "2i", 0.2782, 0.3502, 0.5967], ["H", "2i", 0.2818, 0.1664, 0.513], ["H", "2i", 0.45, 0.9372, 0.108], ["H", "2i", 0.4321, 0.6284, 0.0482], ["O", "2i", 0.265, 0.7159, 0.0271], ["O", "2i", 0.3093, 0.4925, 0.9114], ["F", "2i", 0.2361, 0.7861, 0.5918], ["F", "2i", 0.3551, 0.4134, 0.3257]], "relaxed_in": "r²SCAN+rVV10", "before_relaxation": {"source": "a measured one from the Crystallography Open Database", "space_group": "P-1", "cell": {"a": 4.865, "b": 7.057, "c": 15.151, "alpha": 88.73, "beta": 84.04, "gamma": 82.71}, "sites": [["C", "2i", 0.0258, 0.2288, 0.0911], ["C", "2i", 0.0375, 0.1468, 0.6372], ["C", "2i", 0.139, 0.2846, 0.1607], ["C", "2i", 0.182, 0.2484, 0.5624], ["C", "2i", 0.2007, 0.6513, 0.9473], ["C", "2i", 0.24, 0.0344, 0.6939], ["C", "2i", 0.3345, 0.1131, 0.7668], ["C", "2i", 0.3473, 0.8513, 0.674], ["C", "2i", 0.3551, 0.1732, 0.2076], ["C", "2i", 0.4552, 0.2531, 0.2785], ["C", "2i", 0.4676, 0.9879, 0.1858], ["H", "2i", 0.0465, 0.315, 0.5273], ["H", "2i", 0.0746, 0.4066, 0.1818], ["H", "2i", 0.0762, 0.9394, 0.3865], ["H", "2i", 0.0853, 0.7606, 0.3261], ["H", "2i", 0.0922, 0.1105, 0.0661], ["H", "2i", 0.2624, 0.2367, 0.7839], ["H", "2i", 0.288, 0.3382, 0.5856], ["H", "2i", 0.3047, 0.1573, 0.5261], ["H", "2i", 0.408, 0.9302, 0.1379], ["H", "2i", 0.4191, 0.6506, 0.0324], ["O", "2i", 0.2932, 0.7252, 0.0146], ["O", "2i", 0.2938, 0.4902, 0.9174], ["F", "2i", 0.2579, 0.7611, 0.6062], ["F", "2i", 0.3627, 0.4326, 0.3028]]}}, "measured": ["Measured at an unlisted temperature: a = 4.865 Å, b = 7.057 Å, c = 15.151 Å, α = 88.73°, β = 84.04° and γ = 82.71° (Lu et al., Chemical Science, 2014; COD 1514291). The relaxed volume is 9.8% smaller. In the measured cell, the relaxed fractional coordinates put the farthest atom 0.58 Å from its measured place."], "notes_on_the_results": {"notes": ["Its volume ends 10% smaller and its cell's c ends 8% shorter than in the measured structure from which it began. The calculation leaves out thermal and zero-point expansion.", "The strongest bonds, judged by their lengths, form separate C₁₁H₁₀O₂F₂ groups, and the shortest contact between those is H–O at 1.57 Å. Between atoms other than H it is O–O at 2.58 Å.", "Started from a learned potential's guess instead, DFT ends with 46 of the 50 atoms over 0.15 Å from the places that are given, by up to 1.01 Å for H, in a cell that is strained by up to 18%. That is 13 meV higher for all 50 atoms together, though on another k-mesh.", "No moments survive from a start with parallel spins.", "The band gap is indirect, from the zone-boundary point k = (0.5, 0.5, 0.5) to the zone-boundary point k = (0, 0.5, −0.5). The least direct gap lies at the zone-boundary point k = (0.5, 0.5, 0.5). Here k is in the reciprocal axes of the conventional cell."]}, "run_times": {"relaxation_and_ground_state": ["The learned potential PET-MAD, first guess at the structure, which DFT may not use (50 atoms): 34 s on 4 vCPUs (AMD EPYC).", "r²SCAN+rVV10 single point, 2 runs (50 atoms, 24 k-points, spin-polarised): 7 to 20 s each on 16 vCPUs.", "r²SCAN+rVV10 relaxation, 7 runs (50 atoms): from 5 s (18 k-points, 2 steps) to 48 s (24 k-points, 12 steps) on 16 vCPUs, summing to 2.9 min.", "r²SCAN+rVV10 single point with band energies, 3 runs (50 atoms, 24 k-points): from 14 s (bands at 126 k-points) to 33 s (bands at 83 k-points) on 16 vCPUs, summing to 72 s.", "Together these used 75 vCPU-minutes."]}}